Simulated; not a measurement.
{"material": "amorphous Si₀.₉B₀.₁O₁.₉₅ on 3C-SiC", "family": "amorphous insulators on silicon, germanium and other cubic channels", "design": {"channel": "3C-SiC", "host": "Si", "guest": "B", "share": 0.1, "nitrogen": 0}, "what": "one cell of amorphous Si₀.₉B₀.₁O₁.₉₅", "formula": "B4O78Si36", "method": "Quenched from the melt with the learned potential PET-MAD, which also gave the vibrations, and relaxed with its cell in r²SCAN (our DFT code). The gap with vibrations is from one snapshot, so its difference from the gap at rest is noisy. A gap is at Γ. It passes over one filled level for every 20 anions, and up to as many empty ones that are spread over fewer than ten atoms. The optical permittivity is from r²SCAN in VASP.", "check_against_measurements": {"summary": "This method failed its check, against internal photoemission from one group on 12 channels and photoemission from seven groups on silicon. Between channels, a change in the insulator's conduction edge over the channel's valence edge was 0.68 eV off (root mean square), where 0.5 was allowed and predicting no change gives 0.70. A change of insulator was 0.69 eV off for electrons, against 0.64, and 0.87 for holes, against 0.92. Without silica, both were about twice as far off as predicting no change. Against internal photoemission, the conduction edges of insulators other than silica lay 0.5 eV too low on silicon, on average, and 0.5 eV too high on germanium. Barriers for holes were 0.7 eV too high on average, and Al₂O₃'s and HfO₂'s on silicon 0.9 to 2.3 eV too high. Nine of the alloy channels weren't compared, SiGe among them. The channel's gap, which the barrier for electrons subtracts, is unchecked, as are the density, the permittivity and the bonds.", "properties": {}}, "caveats": ["By our own rule, a cell is partly crystallised if its cations' strongest Bragg peak is over half a perfect crystal's. Glassy ones have 0.15 to 0.4 of it, and some lie between.", "The hybrid's gaps of these glasses can miss those of real films by about 2 eV either way. Silica's is 9.9 eV against a measured 8.9 (Afanas'ev and Stesmans, 2000)."], "quench_ps": 13.8, "partly_crystallised": false, "density_g_cm3": 2.206, "optical_permittivity_zz": 2.143, "gap_ev": {"r2scan": 6.359, "hse06": 7.468, "dielectric_dependent_pbe0": 10.528, "dielectric_dependent_pbe0_with_vibrations": 10.161}, "cations": {"B": {"anions_around": 3.0, "median_bond_angstrom": 1.371}, "Si": {"anions_around": 4.0, "median_bond_angstrom": 1.625}}, "largest_force_left_ev_angstrom": 0.058, "structure_from_learned_potential": {"lattice_angstrom": [[11.986, 0.0, 0.0], [0.0, 11.986, 0.0], [0.0, 0.0, 11.986]], "sites_fractional": [["O", 0.1914, 0.4561, 0.0738], ["Si", 0.9711, 0.5262, 0.3954], ["O", 0.0906, 0.3379, 0.6681], ["O", 0.8034, 0.172, 0.0848], ["O", 0.7404, 0.3391, 0.5414], ["O", 0.0083, 0.2512, 0.2037], ["Si", 0.166, 0.2262, 0.6539], ["B", 0.7642, 0.0845, 0.6482], ["O", 0.7845, 0.3009, 0.2439], ["O", 0.1401, 0.5528, 0.6108], ["O", 0.0634, 0.6839, 0.764], ["Si", 0.1264, 0.4221, 0.9596], ["Si", 0.901, 0.8561, 0.9861], ["O", 0.6852, 0.1229, 0.7217], ["Si", 0.9842, 0.5852, 0.8179], ["Si", 0.3803, 0.0164, 0.9372], ["Si", 0.4297, 0.0164, 0.712], ["Si", 0.0702, 0.7128, 0.0955], ["Si", 0.8018, 0.2269, 0.4976], ["O", 0.2036, 0.7873, 0.4063], ["O", 0.625, 0.7806, 0.8679], ["O", 0.6394, 0.4909, 0.6725], ["Si", 0.0443, 0.4573, 0.6252], ["O", 0.9028, 0.2483, 0.4097], ["B", 0.5657, 0.5781, 0.6867], ["O", 0.3333, 0.9425, 0.4803], ["O", 0.3449, 0.57, 0.1797], ["Si", 0.8571, 0.9029, 0.5502], ["Si", 0.6912, 0.1182, 0.856], ["O", 0.8615, 0.9676, 0.0477], ["O", 0.9024, 0.8832, 0.8534], ["O", 0.009, 0.1188, 0.0251], ["O", 0.5547, 0.5197, 0.1823], ["O", 0.9664, 0.6216, 0.094], ["Si", 0.9821, 0.9069, 0.748], ["Si", 0.202, 0.0047, 0.7891], ["O", 0.9354, 0.9959, 0.485], ["O", 0.2484, 0.0005, 0.9157], ["O", 0.3529, 0.5452, 0.9572], ["O", 0.4506, 0.0838, 0.5991], ["Si", 0.4406, 0.5164, 0.2583], ["Si", 0.2289, 0.8603, 0.5183], ["O", 0.5034, 0.619, 0.5978], ["O", 0.9431, 0.4385, 0.2977], ["O", 0.5905, 0.4221, 0.9853], ["O", 0.1112, 0.9049, 0.7877], ["O", 0.7619, 0.9745, 0.6162], ["O", 0.9863, 0.7809, 0.4076], ["O", 0.3666, 0.2058, 0.2177], ["Si", 0.6159, 0.532, 0.0601], ["O", 0.5229, 0.9204, 0.7312], ["O", 0.603, 0.2576, 0.1228], ["O", 0.5201, 0.3156, 0.6157], ["O", 0.549, 0.2409, 0.3487], ["O", 0.5202, 0.0293, 0.3983], ["O", 0.2199, 0.4006, 0.8636], ["O", 0.0427, 0.3241, 0.9932], ["O", 0.9841, 0.4498, 0.5058], ["Si", 0.6119, 0.1215, 0.3627], ["Si", 0.4712, 0.5388, 0.4913], ["O", 0.0936, 0.7571, 0.2198], ["O", 0.0265, 0.8157, 0.0193], ["Si", 0.3137, 0.4967, 0.8357], ["O", 0.8246, 0.1215, 0.8857], ["O", 0.9545, 0.5005, 0.7173], ["B", 0.886, 0.7317, 0.43], ["O", 0.2935, 0.2713, 0.6342], ["O", 0.615, 0.2173, 0.9089], ["O", 0.0858, 0.5936, 0.3667], ["O", 0.428, 0.0888, 0.8288], ["O", 0.8413, 0.1613, 0.6083], ["O", 0.1718, 0.1347, 0.7559], ["O", 0.3887, 0.0794, 0.0535], ["O", 0.417, 0.2863, 0.0141], ["O", 0.5804, 0.4625, 0.4661], ["Si", 0.7147, 0.2073, 0.1759], ["Si", 0.3933, 0.3631, 0.6369], ["Si", 0.6246, 0.396, 0.5752], ["Si", 0.1774, 0.6586, 0.6884], ["O", 0.0589, 0.5257, 0.9114], ["O", 0.8061, 0.8025, 0.4732], ["Si", 0.4087, 0.0564, 0.473], ["Si", 0.0973, 0.7282, 0.35], ["O", 0.5714, 0.6379, 0.9896], ["Si", 0.2737, 0.5638, 0.0668], ["O", 0.6765, 0.0982, 0.2468], ["Si", 0.0367, 0.0403, 0.565], ["O", 0.4539, 0.9029, 0.9387], ["O", 0.191, 0.6699, 0.0514], ["O", 0.4037, 0.3932, 0.3065], ["Si", 0.4171, 0.2591, 0.328], ["Si", 0.5542, 0.2938, 0.0027], ["O", 0.6482, 0.9973, 0.8993], ["Si", 0.8775, 0.0942, 0.0076], ["O", 0.2041, 0.2097, 0.0804], ["O", 0.873, 0.6168, 0.8876], ["O", 0.3593, 0.1761, 0.4237], ["O", 0.2711, 0.6078, 0.7712], ["O", 0.2279, 0.7622, 0.6166], ["O", 0.3037, 0.9646, 0.7072], ["O", 0.8713, 0.6194, 0.4135], ["Si", 0.0688, 0.2255, 0.0826], ["O", 0.7518, 0.5513, 0.0706], ["O", 0.3996, 0.4285, 0.7568], ["O", 0.4433, 0.5942, 0.3712], ["Si", 0.3397, 0.2, 0.0886], ["O", 0.7075, 0.1406, 0.4536], ["Si", 0.5654, 0.8989, 0.8589], ["B", 0.582, 0.676, 0.8827], ["O", 0.8132, 0.7622, 0.0278], ["O", 0.1026, 0.1584, 0.5522], ["O", 0.9832, 0.0315, 0.6916], ["Si", 0.9134, 0.3074, 0.2863], ["O", 0.131, 0.9452, 0.5505], ["O", 0.3723, 0.4564, 0.5389], ["O", 0.5492, 0.6168, 0.7921], ["O", 0.9313, 0.8346, 0.6442], ["Si", 0.8495, 0.6318, 0.0226]]}, "structure_after_r2scan": {"lattice_angstrom": [[11.85, -0.265, 0.417], [-0.265, 12.063, 0.31], [0.417, 0.31, 12.152]], "sites_fractional": [["O", 0.1805, 0.4588, 0.0674], ["Si", 0.9728, 0.5281, 0.4133], ["O", 0.0837, 0.3241, 0.6772], ["O", 0.8156, 0.1775, 0.0901], ["O", 0.7522, 0.3493, 0.5512], ["O", 0.0146, 0.2665, 0.2065], ["Si", 0.1652, 0.2202, 0.6597], ["B", 0.7729, 0.0806, 0.6513], ["O", 0.796, 0.3252, 0.2297], ["O", 0.1503, 0.5374, 0.6201], ["O", 0.0653, 0.6742, 0.7563], ["Si", 0.1209, 0.4228, 0.9575], ["Si", 0.8947, 0.8566, 0.998], ["O", 0.7066, 0.1205, 0.7347], ["Si", 0.9796, 0.5774, 0.8179], ["Si", 0.3671, 0.0103, 0.9394], ["Si", 0.4277, 0.0202, 0.7165], ["Si", 0.0684, 0.7145, 0.0904], ["Si", 0.7989, 0.2364, 0.5015], ["O", 0.1887, 0.8099, 0.3949], ["O", 0.6206, 0.7878, 0.8603], ["O", 0.6444, 0.5071, 0.6562], ["Si", 0.0448, 0.4454, 0.6355], ["O", 0.895, 0.2551, 0.4014], ["B", 0.5706, 0.5921, 0.6606], ["O", 0.3328, 0.9425, 0.481], ["O", 0.3335, 0.5669, 0.1709], ["Si", 0.8539, 0.8964, 0.5633], ["Si", 0.7069, 0.111, 0.8668], ["O", 0.8559, 0.963, 0.0622], ["O", 0.8899, 0.8859, 0.8671], ["O", 0.0155, 0.1114, 0.0482], ["O", 0.5392, 0.5082, 0.1541], ["O", 0.9626, 0.6208, 0.0904], ["Si", 0.9711, 0.905, 0.7566], ["Si", 0.1968, 0.9943, 0.7953], ["O", 0.9419, 0.9885, 0.4928], ["O", 0.2343, 0.9887, 0.921], ["O", 0.3524, 0.5515, 0.9471], ["O", 0.4423, 0.0882, 0.5996], ["Si", 0.4291, 0.5085, 0.2417], ["Si", 0.2208, 0.8615, 0.5106], ["O", 0.511, 0.6219, 0.5691], ["O", 0.9509, 0.4522, 0.3101], ["O", 0.6026, 0.412, 0.967], ["O", 0.0995, 0.8978, 0.791], ["O", 0.7592, 0.9723, 0.6227], ["O", 0.9698, 0.7844, 0.3886], ["O", 0.3755, 0.1871, 0.2196], ["Si", 0.6157, 0.5214, 0.0371], ["O", 0.5284, 0.9368, 0.7349], ["O", 0.6153, 0.2613, 0.1225], ["O", 0.5254, 0.3234, 0.6203], ["O", 0.5434, 0.253, 0.3449], ["O", 0.5197, 0.0405, 0.4027], ["O", 0.217, 0.4118, 0.8583], ["O", 0.0476, 0.3114, 0.991], ["O", 0.9902, 0.4433, 0.5175], ["Si", 0.611, 0.1415, 0.3723], ["Si", 0.4836, 0.5353, 0.4724], ["O", 0.096, 0.7515, 0.2115], ["O", 0.0226, 0.8207, 0.022], ["Si", 0.3174, 0.5075, 0.8277], ["O", 0.8384, 0.1149, 0.8996], ["O", 0.9515, 0.4886, 0.7267], ["B", 0.879, 0.7273, 0.4426], ["O", 0.2943, 0.2744, 0.6432], ["O", 0.63, 0.2068, 0.9161], ["O", 0.0864, 0.6071, 0.3826], ["O", 0.4187, 0.0898, 0.83], ["O", 0.8485, 0.1581, 0.5952], ["O", 0.1686, 0.1227, 0.7584], ["O", 0.3719, 0.0668, 0.0548], ["O", 0.4293, 0.2731, 0.0173], ["O", 0.5965, 0.4637, 0.4563], ["Si", 0.7274, 0.2237, 0.1775], ["Si", 0.3969, 0.368, 0.6374], ["Si", 0.6335, 0.4065, 0.5721], ["Si", 0.1818, 0.651, 0.6814], ["O", 0.043, 0.5168, 0.9145], ["O", 0.8031, 0.7931, 0.4971], ["Si", 0.4041, 0.06, 0.4777], ["Si", 0.0898, 0.7382, 0.3432], ["O", 0.5818, 0.6194, 0.9536], ["Si", 0.2685, 0.5666, 0.0583], ["O", 0.6927, 0.1208, 0.2654], ["Si", 0.0383, 0.0382, 0.5697], ["O", 0.4425, 0.9009, 0.9385], ["O", 0.1894, 0.6725, 0.0404], ["O", 0.3853, 0.3841, 0.293], ["Si", 0.4102, 0.2545, 0.3232], ["Si", 0.5676, 0.2849, 0.0025], ["O", 0.6478, 0.992, 0.9092], ["Si", 0.884, 0.091, 0.0218], ["O", 0.2092, 0.2126, 0.0924], ["O", 0.8723, 0.6236, 0.8873], ["O", 0.3498, 0.1741, 0.4271], ["O", 0.2794, 0.6184, 0.7618], ["O", 0.2256, 0.7548, 0.598], ["O", 0.3041, 0.9552, 0.7182], ["O", 0.8704, 0.6129, 0.4439], ["Si", 0.0734, 0.2242, 0.0908], ["O", 0.7474, 0.5413, 0.0657], ["O", 0.4023, 0.4412, 0.7474], ["O", 0.4522, 0.5796, 0.3502], ["Si", 0.3425, 0.1882, 0.0948], ["O", 0.6881, 0.1643, 0.4718], ["Si", 0.5614, 0.9031, 0.8602], ["B", 0.5862, 0.6791, 0.8555], ["O", 0.8067, 0.7546, 0.0385], ["O", 0.1112, 0.1563, 0.5566], ["O", 0.9757, 0.029, 0.6956], ["Si", 0.9178, 0.325, 0.2837], ["O", 0.1299, 0.9429, 0.5608], ["O", 0.3815, 0.4516, 0.5299], ["O", 0.5536, 0.6436, 0.7571], ["O", 0.9204, 0.8313, 0.6609], ["Si", 0.8479, 0.6298, 0.0222]]}, "run_times": ["r²SCAN and HSE06 on the channel's crystal in our DFT code (8 atoms): 9 s on 16 vCPUs (AMD EPYC).", "melt, quench and vibrations of the glass with PET-MAD, 6 runs (118 atoms): 2,269 to 2,342 s each on 4 vCPUs (AMD EPYC).", "r²SCAN relaxation of the glass in our DFT code, 6 runs (118 atoms): 123 to 298 s each on 16 vCPUs (AMD EPYC).", "levels of the glass in our DFT code, once with HSE06 and twice with dielectric-dependent PBE0, 6 runs (118 atoms): 240 to 403 s each on 16 vCPUs (AMD EPYC, Intel Xeon).", "melt and quench of the insulator on the channel with PET-MAD, 10 runs (253 atoms): 647 to 1,498 s each on 16 vCPUs (AMD EPYC, Intel Xeon).", "r²SCAN relaxation of the stack in our DFT code, 10 runs (253 atoms): 77 to 260 s each on 16 vCPUs (AMD EPYC, Intel Xeon)."]}